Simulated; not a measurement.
{"material": "amorphous SiO₂/largely crystalline HfO₂ with an oxide layer of 50% Ce and 50% Zr", "family": "dipole layers between amorphous silica and largely crystalline hafnia", "design": {"dopant": "Ce", "codopant": "Zr", "share": 50}, "added_cations_1e14_per_cm2": {"Ce": 3.63, "Zr": 3.63}, "method": "Learned potentials made this structure. NEP89 quenched the two films, and PET-MAD relaxed them, and then, with every mass set to 25 u, melted the middle of the stack at 5000 K, held it at 3200 K for 4.5 ps, cooled it to 1400 K in 9 ps and then to 100 K, and relaxed it. r²SCAN at 500 eV (PAW, Γ point, dipole correction) then relaxed it for up to 12 steps, towards 0.12 eV/Å. Atoms tagged 0 stayed where the potentials put them, and those tagged 2 moved as one body. The undoped stacks' and crystalline oxides' values were calculated beforehand in the DFT code, with the same PAW files. A threshold shift is the vacuum step of a blank, which is the same stack with a layer of HfO₂, less this stack's.", "check_against_measurements": "This method missed its check: for six elements, differences between mean shifts were 0.32 V off, where 0.25 was allowed and predicting no change gives 0.44. That supports a large change's direction, and not its size. The other quantities are unchecked. No measured shift was compared for Ce. No measured shift was compared for Zr.", "limits": "There is no silicon channel, gate metal or fixed charge, and the layer was put at the interface by hand. The potentials have no explicit long-range electrostatics. PET-MAD's energies favour large dipoles more than r²SCAN's do, so it probably exaggerates differences between layers. The slab's free faces can set its gap. The melt's height is fixed by an assumed volume for each oxide, which the added thickness mostly repeats.", "note": "This is one small glass. Its step scatters from glass to glass by 0.6 to 1.2 V, depending on the layer, so only the mean of many is a prediction. A state's shares are as the DFT code divides it among the atoms, and another division would give other shares.", "zero_of_the_shifts": "The blank only adds HfO₂ to HfO₂, which should shift nothing, yet its vacuum step lies 0.26 ± 0.05 V from that of the stack with no layer, for an unknown cause. So the zero of these shifts is unsure by about that much, and those from the blank were mostly more negative than the measured ones.", "threshold_shift_of_all_cells_V": {"mean": -0.404, "standard_error": 0.06, "cells": 124, "mean_from_the_stack_with_no_layer": -0.144}, "r2SCAN": {"vacuum_step_hafnia_less_silica_eV": -0.532, "slab_gap_eV": 1.156, "highest_filled_state_shares": {"O": 0.94, "Si": 0.0, "Hf": 0.06, "Zr": 0.0, "Ce": 0.0}, "lowest_empty_state_shares": {"O": 0.03, "Si": 0.0, "Hf": 0.0, "Zr": 0.0, "Ce": 0.97}, "threshold_shift_V": -0.856, "largest_force_left_eV_per_angstrom": 0.107, "dopants": {"Ce": {"effective_coordination_number": 4.59, "oxygen_bond_angstrom": 2.21, "share_of_its_oxygens_on_Si": 0.28, "share_of_its_oxygens_on_Hf": 0.5}, "Zr": {"effective_coordination_number": 4.37, "oxygen_bond_angstrom": 2.001, "share_of_its_oxygens_on_Si": 0.19, "share_of_its_oxygens_on_Hf": 0.5}}, "Si_O_Si_bridges": 45, "oxygens_on_one_Si": 6, "O_O_bonds": 0}, "structure_from_the_learned_potentials": {"cell_angstrom": [10.5, 10.5, 29.0], "elements": "O O O Si O O Si Si O O O O O O Si O O Si Si O O O Si O O Si Si Si Si O O O Si Si O O O O O O O O O Si O Si O O O O O O Si Si Si O Si O Si O Si O O Si O Si Si O O O O O O O Hf O O O Hf O O O Hf O O O O Hf Hf Hf O Hf Hf Hf O Hf Hf O Hf O Hf Hf O O O Hf Hf O O O O O Hf O O O Hf O O O Hf Hf O Hf O Hf Hf O O O O O O O O O Hf O O O O O O O O O O O Zr O O O O O O O O Zr Ce Ce O Ce Zr Ce O O Zr O", "tags": "001010111011001110000110000011110101011110001100110011000111111100001100212122211211121222112121112111212212211112122212222121111112221122221212111111111111111111111111", "positions_angstrom": [[1.993, 1.491, 8.654], [4.124, 2.274, 7.257], [2.574, 10.077, 11.536], [9.264, 4.665, 5.732], [9.087, 8.993, 9.817], [5.684, 2.677, 5.225], [5.219, 8.889, 8.875], [3.237, 3.628, 11.198], [7.933, 0.796, 10.047], [8.797, 4.752, 7.287], [5.262, 1.734, 16.042], [0.234, 6.003, 9.691], [2.145, 7.383, 7.717], [10.11, 0.345, 8.409], [5.402, 5.362, 12.156], [0.101, 9.427, 11.904], [3.409, 3.42, 9.601], [0.971, 0.713, 7.646], [4.201, 2.12, 5.651], [4.209, 0.537, 5.289], [8.827, 8.846, 5.742], [2.686, 2.429, 12.09], [8.715, 10.317, 8.969], [0.707, 1.694, 6.363], [6.186, 9.282, 5.722], [2.077, 8.446, 6.484], [9.853, 7.606, 6.052], [4.667, 9.713, 6.11], [6.893, 10.363, 10.913], [5.788, 6.131, 10.788], [4.774, 3.872, 11.76], [6.53, 4.727, 8.63], [0.854, 7.152, 8.681], [9.353, 6.062, 10.587], [7.365, 2.613, 7.356], [9.696, 8.615, 15.697], [4.688, 10.034, 7.698], [4.119, 8.858, 10.071], [2.063, 7.575, 12.065], [1.198, 8.369, 9.757], [5.397, 0.404, 11.378], [10.065, 7.369, 7.678], [2.804, 2.816, 5.078], [7.881, 3.848, 8.274], [6.496, 9.291, 9.774], [8.986, 3.098, 11.13], [1.689, 9.894, 7.089], [1.978, 3.761, 7.355], [9.286, 7.23, 11.738], [8.098, 6.391, 9.617], [3.549, 8.567, 5.809], [7.71, 10.076, 7.745], [4.167, 9.701, 11.484], [2.604, 6.165, 12.613], [2.926, 2.761, 8.224], [8.186, 3.61, 5.059], [1.425, 3.113, 5.97], [5.705, 7.353, 8.453], [9.179, 8.828, 11.428], [10.307, 2.297, 11.536], [6.503, 6.193, 9.34], [9.21, 4.728, 11.532], [7.714, 2.604, 12.01], [1.498, 8.857, 11.276], [9.304, 6.249, 5.316], [7.235, 2.443, 5.734], [7.643, 9.903, 6.135], [7.726, 0.898, 5.443], [8.71, 3.309, 9.532], [2.412, 5.007, 11.46], [0.268, 4.088, 5.399], [0.856, 7.983, 5.5], [8.234, 4.89, 23.888], [9.349, 8.34, 20.36], [1.69, 3.137, 23.512], [6.887, 10.347, 18.241], [8.232, 1.391, 23.884], [0.219, 10.139, 22.127], [9.605, 8.388, 22.413], [9.222, 1.361, 16.515], [9.192, 3.323, 18.295], [0.217, 3.14, 22.125], [5.552, 8.815, 18.42], [10.479, 3.618, 14.037], [4.064, 4.74, 20.266], [2.942, 10.145, 21.929], [4.269, 8.495, 20.147], [1.691, 10.138, 23.514], [1.691, 6.637, 23.508], [6.942, 6.638, 23.516], [9.747, 10.14, 18.341], [2.646, 2.97, 19.825], [4.357, 8.39, 22.411], [2.817, 10.07, 19.768], [2.985, 8.39, 23.88], [8.329, 9.975, 19.721], [8.046, 6.803, 19.789], [9.923, 5.466, 15.929], [6.938, 3.138, 23.513], [7.565, 3.069, 14.874], [8.041, 3.372, 19.921], [0.223, 4.933, 18.677], [0.542, 1.389, 23.94], [3.387, 0.037, 15.142], [2.985, 4.888, 23.879], [9.605, 1.388, 22.413], [10.436, 1.56, 18.426], [5.794, 8.392, 23.941], [5.467, 3.137, 22.123], [3.777, 3.036, 18.088], [6.866, 5.072, 19.827], [9.382, 4.938, 20.332], [3.279, 1.431, 16.596], [2.944, 6.64, 21.925], [2.436, 2.715, 15.254], [5.469, 6.64, 22.126], [4.352, 1.388, 22.413], [0.544, 4.891, 23.938], [7.122, 7.27, 17.779], [8.193, 10.139, 21.929], [6.94, 10.138, 23.513], [9.603, 4.889, 22.413], [8.235, 8.388, 23.886], [5.67, 6.312, 16.339], [0.544, 8.386, 23.939], [5.291, 4.346, 18.699], [2.848, 6.624, 19.559], [6.297, 4.51, 16.987], [9.521, 6.572, 18.389], [1.39, 0.662, 17.091], [1.588, 4.947, 20.111], [8.192, 6.638, 21.93], [0.219, 6.638, 22.119], [5.793, 4.888, 23.938], [3.934, 1.419, 20.359], [5.356, 8.419, 16.221], [4.356, 4.888, 22.409], [5.791, 1.388, 23.939], [2.938, 3.134, 21.926], [2.984, 1.39, 23.888], [1.214, 3.215, 18.148], [8.189, 3.142, 21.929], [9.091, 1.448, 20.177], [5.471, 10.14, 22.12], [1.446, 1.223, 19.789], [4.222, 6.209, 12.864], [6.466, 2.639, 18.951], [4.625, 6.466, 18.261], [0.993, 2.165, 13.199], [7.836, 9.571, 12.01], [1.845, 8.322, 19.505], [3.948, 10.226, 18.091], [6.872, 8.462, 19.968], [7.451, 6.405, 15.228], [1.809, 5.958, 17.797], [4.003, 5.479, 15.66], [1.802, 5.803, 13.941], [5.02, 9.689, 14.676], [2.055, 4.799, 15.812], [7.129, 2.037, 16.867], [6.411, 0.491, 14.058], [6.121, 2.445, 13.435], [8.859, 7.089, 16.55], [8.739, 4.789, 14.169], [0.473, 0.554, 14.143], [4.608, 8.976, 12.844], [10.429, 10.418, 15.901], [6.575, 4.896, 13.133]]}, "structure_after_r2SCAN": {"cell_angstrom": [10.5, 10.5, 29.0], "elements": "O O O Si O O Si Si O O O O O O Si O O Si Si O O O Si O O Si Si Si Si O O O Si Si O O O O O O O O O Si O Si O O O O O O Si Si Si O Si O Si O Si O O Si O Si Si O O O O O O O Hf O O O Hf O O O Hf O O O O Hf Hf Hf O Hf Hf Hf O Hf Hf O Hf O Hf Hf O O O Hf Hf O O O O O Hf O O O Hf O O O Hf Hf O Hf O Hf Hf O O O O O O O O O Hf O O O O O O O O O O O Zr O O O O O O O O Zr Ce Ce O Ce Zr Ce O O Zr O", "tags": "001010111011001110000110000011110101011110001100110011000111111100001100212122211211121222112121112111212212211112122212222121111112221122221212111111111111111111111111", "positions_angstrom": [[1.993, 1.491, 8.654], [4.124, 2.274, 7.257], [2.5, 10.255, 11.32], [9.264, 4.665, 5.732], [9.036, 9.058, 9.831], [5.684, 2.677, 5.225], [5.21, 8.901, 8.856], [3.235, 3.807, 11.132], [7.875, 0.861, 9.999], [8.797, 4.752, 7.287], [5.143, 2.332, 15.859], [0.212, 6.061, 9.73], [2.145, 7.383, 7.717], [10.11, 0.345, 8.409], [5.358, 5.598, 12.054], [0.048, 9.58, 11.864], [3.434, 3.439, 9.574], [0.971, 0.713, 7.646], [4.201, 2.12, 5.651], [4.209, 0.537, 5.289], [8.827, 8.846, 5.742], [2.668, 2.71, 12.135], [8.696, 10.371, 8.966], [0.707, 1.694, 6.363], [6.186, 9.282, 5.722], [2.077, 8.446, 6.484], [9.853, 7.606, 6.052], [4.667, 9.713, 6.11], [6.823, 10.443, 10.864], [5.771, 6.321, 10.685], [4.773, 4.09, 11.677], [6.553, 4.772, 8.621], [0.854, 7.152, 8.681], [9.306, 6.206, 10.576], [7.365, 2.613, 7.356], [9.466, 9.156, 15.561], [4.688, 10.034, 7.698], [4.082, 8.864, 10.022], [2.009, 7.778, 12.01], [1.124, 8.444, 9.694], [5.311, 0.504, 11.228], [10.065, 7.369, 7.678], [2.804, 2.816, 5.078], [7.881, 3.848, 8.274], [6.467, 9.304, 9.778], [8.951, 3.263, 11.166], [1.689, 9.894, 7.089], [1.978, 3.761, 7.355], [9.222, 7.357, 11.752], [8.097, 6.514, 9.553], [3.549, 8.567, 5.809], [7.71, 10.076, 7.745], [4.075, 9.83, 11.352], [2.556, 6.339, 12.448], [2.926, 2.761, 8.224], [8.186, 3.61, 5.059], [1.425, 3.113, 5.97], [5.717, 7.406, 8.348], [9.12, 8.961, 11.441], [10.308, 2.58, 11.638], [6.518, 6.273, 9.257], [9.092, 4.901, 11.526], [7.639, 2.762, 11.976], [1.424, 9.024, 11.178], [9.304, 6.249, 5.316], [7.235, 2.443, 5.734], [7.643, 9.903, 6.135], [7.726, 0.898, 5.443], [8.718, 3.363, 9.545], [2.461, 5.238, 11.224], [0.268, 4.088, 5.399], [0.856, 7.983, 5.5], [8.008, 5.501, 23.75], [9.14, 8.944, 20.208], [1.464, 3.748, 23.374], [6.712, 10.933, 18.071], [8.006, 2.001, 23.745], [-0.008, 10.749, 21.988], [9.379, 8.998, 22.275], [9.098, 1.937, 16.402], [8.958, 3.91, 18.147], [-0.01, 3.75, 21.986], [5.35, 9.381, 18.302], [10.245, 3.954, 14.113], [3.84, 5.328, 20.122], [2.715, 10.756, 21.79], [4.062, 9.106, 19.996], [1.465, 10.749, 23.376], [1.465, 7.247, 23.369], [6.715, 7.248, 23.377], [9.562, 10.739, 18.197], [2.44, 3.577, 19.694], [4.131, 9.001, 22.272], [2.608, 10.684, 19.634], [2.759, 9.001, 23.742], [8.141, 10.567, 19.59], [7.842, 7.398, 19.66], [9.813, 6.029, 15.862], [6.711, 3.748, 23.374], [7.446, 3.498, 14.83], [7.837, 3.982, 19.797], [0.008, 5.548, 18.553], [0.316, 2.0, 23.802], [3.28, 0.591, 14.988], [2.759, 5.498, 23.74], [9.378, 1.999, 22.274], [10.25, 2.179, 18.31], [5.568, 9.002, 23.802], [5.241, 3.748, 21.984], [3.568, 3.613, 17.924], [6.661, 5.669, 19.684], [9.17, 5.539, 20.187], [3.181, 1.92, 16.505], [2.717, 7.25, 21.786], [2.261, 3.199, 15.161], [5.243, 7.25, 21.987], [4.126, 1.998, 22.274], [0.318, 5.502, 23.8], [6.931, 7.834, 17.651], [7.966, 10.749, 21.791], [6.714, 10.749, 23.374], [9.377, 5.499, 22.275], [8.009, 8.999, 23.748], [5.484, 6.846, 16.233], [0.318, 8.996, 23.8], [5.088, 4.916, 18.59], [2.649, 7.234, 19.432], [6.069, 5.044, 16.854], [9.323, 7.178, 18.266], [1.264, 1.225, 17.036], [1.365, 5.566, 19.981], [7.965, 7.249, 21.792], [-0.007, 7.248, 21.98], [5.566, 5.499, 23.799], [3.726, 2.035, 20.201], [5.14, 8.939, 16.148], [4.13, 5.499, 22.27], [5.565, 1.998, 23.8], [2.712, 3.744, 21.787], [2.757, 2.0, 23.75], [1.0, 3.839, 18.001], [7.963, 3.752, 21.79], [8.88, 2.052, 20.017], [5.245, 10.75, 21.981], [1.235, 1.844, 19.685], [4.161, 6.422, 12.748], [6.257, 3.217, 18.86], [4.447, 7.042, 18.151], [0.995, 2.593, 13.332], [7.765, 9.7, 12.003], [1.646, 8.935, 19.364], [3.78, 10.838, 17.944], [6.667, 9.064, 19.827], [7.278, 6.891, 15.116], [1.632, 6.555, 17.676], [3.76, 6.153, 15.554], [1.678, 5.84, 13.683], [4.808, 10.056, 14.53], [1.873, 5.307, 15.773], [6.974, 2.538, 16.833], [6.248, 0.8, 13.978], [6.046, 2.787, 13.417], [8.656, 7.636, 16.425], [8.649, 5.227, 14.123], [0.407, 0.952, 14.14], [4.431, 9.185, 12.777], [10.267, 10.914, 15.905], [6.527, 5.191, 13.056]]}, "run_times": ["melt and quench of 2 cells with the learned potential PET-MAD, 64 runs (168 atoms): 3,961 to 6,236 s each on 4 vCPUs (AMD EPYC, Intel Xeon).", "r²SCAN relaxation, 126 runs (168 atoms): 419 to 7,261 s each on 16 vCPUs (AMD EPYC, Intel Xeon).", "HSE06 single point, 4 runs (168 atoms): 572 to 2,660 s each on 16 vCPUs (AMD EPYC, Intel Xeon).", "r²SCAN relaxation, with no result as it passed its time limit: 21,604 s on 16 vCPUs (AMD EPYC)."]}